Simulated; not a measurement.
{"guest": "Ag", "face": "NiSi(111)", "about": "Ag in place of Si, from the face inwards. That bears on whether it gathers at the face of a growing film of NiSi, or is buried in it. The face was cut from the crystal with a = 5.16, b = 3.36, c = 5.60 Å, with Ni and Si outermost.", "method": "Plane-wave PAW DFT in VASP 6.6.1, with its usual datasets at 450 eV. rev-vdW-DF2 made the structures, from the proposals of the learned potential PET-MAD. RPBE, BEEF-vdW and r²SCAN+rVV10 are single points on those, with all lengths scaled to each one's own lattice. The face is an ideal one, in a small cell with no other defect, and energies are electronic unless they say otherwise. The slab is Ni36Si40, 10.7 Å thick with its lowest 26 atoms held, in a cell of 0.77 nm² by 24.3 Å. Its k-mesh is 2×3 shifted for structures and 4×5 shifted for energies, which are extrapolated from a Gaussian smearing of 0.2 eV, and have a dipole correction. The slab's runs have no spin, and each state was tested for a magnet from one start in rev-vdW-DF2. As the clean slab relaxed, an atom moved by 0.33 Å from the ideal cut. Against rev-vdW-DF2's, lengths are +1.0% in RPBE, +0.5% in BEEF-vdW, -0.8% in r²SCAN+rVV10. The guest is counted from solid Ag, and the atom that it replaces from solid Si, which needn't be in equilibrium with this compound.", "search": "One Si atom was replaced in each of 4 of its planes. At each site, PET-MAD relaxed 32 starts up to 1.5 Å off the site, and DFT the lowest one or two that stayed within 2.4 Å of it and left the other atoms on theirs. Any structure in which whole planes of the film had slid was set aside, even if lower, since these values are for the unfaulted film. The guest may be lower between the atoms, on top of the face, or where a neighbour has filled the site, none of which is sought here, and nor is any barrier.", "known_errors": ["Our check against measurements, mostly quoted ones, had only lone atoms in pure metals, with no halogen and only two on a lattice site. It added the interstitials' zero-point energies. For the deepest H's energy against the enthalpy of solution in the bulk, in 14 cases (H), rev-vdW-DF2 was off by a mean 0.11 eV (24% of their mean size), and by 21% in the changes between them, which met our mark. The first figure is 42% in RPBE, 52% in BEEF-vdW and 23% in r²SCAN+rVV10. For the face's state against the deepest, beside the enthalpy of segregation, in 15 cases (C, S, Si and H), rev-vdW-DF2 was off by a mean 0.29 eV (23% of their mean size), and by 56% in the changes between them, which missed our mark. The first figure is 25% in RPBE, 25% in BEEF-vdW and 30% in r²SCAN+rVV10. Those on a lattice site were off by 0.70 eV (50%) and 0.75 eV (79%), against measurements that we had marked beforehand as weak.", "In random samples, the differences between a case's states and tops moved by a mean 0.01 eV (1% of their mean size) and at most 0.10 eV, in 174 cases, with two more k-points each way in rev-vdW-DF2. Lone atoms' formation energies then moved by a mean 0.01 eV (1% of their mean size) and at most 0.14 eV, in 171 cases. The Bader charges' grid wasn't tested.", "Our DFT code, a second code with its own datasets, differed on the energies between states and tops by a mean 0.02 eV (1% of their mean size) and at most 0.14 eV, in 122 cases, and in r²SCAN+rVV10 by a mean 0.02 eV (1% of their mean size) and at most 0.15 eV, in 122 cases. It didn't repeat the formation energies.", "On lattice sites, a larger slab moved those differences in rev-vdW-DF2 by a mean 0.11 eV (13% of their mean size) and at most 0.53 eV, in 18 cases, and the formation energies by a mean 0.09 eV (5% of their mean size) and at most 0.59 eV, in 20 cases.", "Between the atoms, a larger slab moved those differences in rev-vdW-DF2 by a mean 0.08 eV (4% of their mean size) and at most 0.37 eV, in 9 cases, and the formation energies by a mean 0.05 eV (4% of their mean size) and at most 0.20 eV, in 9 cases.", "With three times the starts, on the same potential, 1 of 119 states and 1 of 15 tops were new or over 0.05 eV lower."], "sites": [{"site_under_the_outermost_atoms_Å": 0.0, "the_guest_lies": "in the site", "formation_energy_eV": {"rev-vdW-DF2": 0.79, "RPBE": 0.59, "BEEF-vdW": 0.59, "r²SCAN+rVV10": 0.84, "range": "0.25 eV, 36% of their mean size", "signs": "agree"}, "energy_over_that_at_4.9_Å_eV": {"rev-vdW-DF2": -1.08, "RPBE": -1.23, "BEEF-vdW": -1.25, "r²SCAN+rVV10": -1.17, "range": "0.17 eV, 14% of their mean size", "signs": "agree"}, "in_rev-vdW-DF2": {"move_off_the_site_Å": 0.51, "height_over_the_clean_face's_outermost_atoms_Å": 0.39, "nearest_neighbours_Å": {"Ni": [2.59, 2.63, 2.65, 2.68], "Si": [2.8, 3.06]}, "bader_charge_e": 0.02, "largest_move_of_a_film_atom_Å": 0.2, "it_and_its_neighbours_Å": "Ag 0.00 0.00 0.39; Ni 1.80 -0.01 -1.47; Ni -0.63 1.37 -1.76; Ni 0.77 -2.37 -0.52; Ni -2.60 -0.05 -0.25; Si -1.56 -2.12 -0.57; Si 0.26 2.96 -0.32"}}, {"site_under_the_outermost_atoms_Å": 0.3, "the_guest_lies": "in the site", "formation_energy_eV": {"rev-vdW-DF2": 1.01, "RPBE": 0.82, "BEEF-vdW": 0.82, "r²SCAN+rVV10": 1.09, "range": "0.27 eV, 29% of their mean size", "signs": "agree"}, "energy_over_that_at_4.9_Å_eV": {"rev-vdW-DF2": -0.85, "RPBE": -1.0, "BEEF-vdW": -1.03, "r²SCAN+rVV10": -0.93, "range": "0.18 eV, 19% of their mean size", "signs": "agree"}, "in_rev-vdW-DF2": {"move_off_the_site_Å": 0.54, "height_over_the_clean_face's_outermost_atoms_Å": 0.11, "nearest_neighbours_Å": {"Ni": [2.56, 2.58, 2.64, 2.87], "Si": [2.59, 3.07]}, "bader_charge_e": -0.07, "largest_move_of_a_film_atom_Å": 0.2, "it_and_its_neighbours_Å": "Ag 0.00 0.00 0.11; Ni 2.28 1.10 -0.25; Ni -0.93 -1.52 -1.76; Si -2.51 -0.47 -0.34; Ni 0.08 2.57 -0.47; Ni 0.08 0.86 -2.62; Si -0.43 -3.03 -0.03"}}, {"site_under_the_outermost_atoms_Å": 2.5, "the_guest_lies": "in the site", "formation_energy_eV": {"rev-vdW-DF2": 1.88, "RPBE": 1.8, "BEEF-vdW": 1.84, "r²SCAN+rVV10": 2.03, "range": "0.23 eV, 12% of their mean size", "signs": "agree"}, "energy_over_that_at_4.9_Å_eV": {"rev-vdW-DF2": 0.01, "RPBE": -0.02, "BEEF-vdW": 0.0, "r²SCAN+rVV10": 0.01, "range": "0.03 eV, of values near zero", "signs": "too near zero to tell"}, "in_rev-vdW-DF2": {"move_off_the_site_Å": 0.26, "height_over_the_clean_face's_outermost_atoms_Å": -2.25, "nearest_neighbours_Å": {"Ni": [2.55, 2.56, 2.56, 2.57, 2.58, 2.63], "Si": [2.7, 2.79, 2.8, 3.0, 3.01]}, "bader_charge_e": -0.1, "largest_move_of_a_film_atom_Å": 0.63, "it_and_its_neighbours_Å": "Ag 0.00 0.00 -2.25; Ni 1.83 0.05 -4.02; Ni -2.52 -0.02 -2.71; Ni 1.80 1.70 -1.60; Ni -0.41 0.01 0.29; Ni -0.59 1.42 -4.32; Ni 0.82 -2.41 -2.91; Si -1.45 -2.11 -3.12; Si 0.50 -2.09 -0.48; Si 1.83 -0.03 -0.13; Si 0.35 2.92 -2.83; Si -0.08 2.23 -0.23"}}, {"site_under_the_outermost_atoms_Å": 4.9, "the_guest_lies": "in the site", "formation_energy_eV": {"rev-vdW-DF2": 1.87, "RPBE": 1.82, "BEEF-vdW": 1.84, "r²SCAN+rVV10": 2.01, "range": "0.19 eV, 10% of their mean size", "signs": "agree"}, "in_rev-vdW-DF2": {"move_off_the_site_Å": 0.17, "height_over_the_clean_face's_outermost_atoms_Å": -4.8, "nearest_neighbours_Å": {"Ni": [2.53, 2.53, 2.53, 2.54, 2.54, 2.61], "Si": [2.64, 2.69, 3.03]}, "bader_charge_e": -0.12, "largest_move_of_a_film_atom_Å": 0.38, "it_and_its_neighbours_Å": "Ag 0.00 0.00 -4.80; Ni -0.12 0.18 -2.28; Ni -2.50 0.01 -5.19; Ni 1.78 1.66 -4.08; Ni 1.85 0.05 -6.53; Ni -0.57 1.44 -6.81; Ni 0.83 -2.38 -5.49; Si 0.64 -1.96 -3.15; Si -1.47 -2.07 -5.69; Si 0.36 2.96 -5.34"}}], "run_times": ["rev-vdW-DF2 single points on a crystal at several volumes in VASP, 3 runs (1 to 8 atoms): 347 to 1,259 s each on 16 vCPUs (AMD EPYC).", "RPBE single points on a crystal at several volumes in VASP, 3 runs (1 to 8 atoms): 23 to 200 s each on 16 vCPUs (AMD EPYC).", "BEEF-vdW single points on a crystal at several volumes in VASP, 3 runs (1 to 8 atoms): 395 to 592 s each on 16 vCPUs (AMD EPYC).", "r²SCAN+rVV10 single points on a crystal at several volumes in VASP, 3 runs (1 to 8 atoms): 118 to 719 s each on 16 vCPUs (AMD EPYC).", "a search with the learned potential PET-MAD, 5 runs (76 atoms): 51 to 84 s each on 16 vCPUs (AMD EPYC).", "rev-vdW-DF2 relaxation of a slab in VASP, with the learned potential PET-MAD choosing the steps, 6 runs (76 atoms): 459 to 814 s each on 16 vCPUs (AMD EPYC, Intel Xeon).", "rev-vdW-DF2 single point on a slab in VASP, with Bader's charges by critic2, 5 runs (76 atoms): 543 to 939 s each on 16 vCPUs (AMD EPYC, Intel Xeon).", "RPBE, BEEF-vdW and r²SCAN+rVV10 single points on a slab in VASP, 5 runs (76 atoms): 2,842 to 4,456 s each on 16 vCPUs (AMD EPYC, Intel Xeon).", "rev-vdW-DF2 test for spin in VASP, 5 runs (76 atoms): 4,558 to 6,373 s each on 16 vCPUs (AMD EPYC, Intel Xeon)."]}